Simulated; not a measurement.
{"series": "Pairs of Ag on a site of Cd with a defect on a site of Cd in zinc-blende CdTe, at the charge 0", "what_changes": "the partner", "about": "These values are gathered from the members' own records, and the series may have further members that aren't given here. A pair of members is compared in the methods that have both. The methods disagree on it if two put it in opposite orders, each by more than any stated margin, and it's otherwise too close to tell if one is within that margin. Signs are counted likewise. A percentage is null where the mean size is within the margin. Agreement between methods doesn't show that they're right.", "quantities": [{"quantity": "the relaxation volume, in Å³", "methods_and_checks": ["Plane-wave PAW DFT, from supercells' stresses, with each method on its own lattice. Against measurements, and as a share of their mean size, HSE06 missed the volumes of 12 dopants in Si, Ge, GaAs and diamond by 20% on average, the pressure shifts of 16 levels in Si, Ge, GaAs and InP by 19%, and the traceless dipoles of 6 defects in Si and diamond by 26%, with every clear sign right. Most of those levels' shifts are largely the band's own. No other host was checked, and so no oxide or nitride."], "members": [{"member": "In on a site of Cd", "HSE06": -2.8, "DD-r²SCAN": -2.9, "r²SCAN": -3.1}, {"member": "Na on a site of Cd", "HSE06": 5.6, "DD-r²SCAN": 3.0, "r²SCAN": 1.6}], "agreement": {"margin": 0.7, "all methods": {"on_each_member's_sign": {"agree": 2, "disagree": 0}, "on_each_pair's_order": {"agree": 1, "disagree": 0}}, "DD-r²SCAN against HSE06": {"on_each_member's_sign": {"agree": 2, "disagree": 0}, "on_each_pair's_order": {"agree": 1, "disagree": 0}, "mean_difference": -1.35, "mean_absolute_difference_as_percent_of_the_mean_size": 32.1, "mean_absolute_difference_in_changes_between_members_as_percent_of_their_mean_size": 29.8}, "r²SCAN against HSE06": {"on_each_member's_sign": {"agree": 2, "disagree": 0}, "on_each_pair's_order": {"agree": 1, "disagree": 0}, "mean_difference": -2.15, "mean_absolute_difference_as_percent_of_the_mean_size": 51.2, "mean_absolute_difference_in_changes_between_members_as_percent_of_their_mean_size": 44.0}}}]}